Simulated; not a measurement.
{"property": "how strain changes a hop's barrier", "host": "silicon", "formula": "Si", "defect": "an interstitial B", "symbol": "B_i", "method": "Plane-wave PAW DFT, in a supercell of 256 sites with one k-point away from Γ, Gaussian smearing of 0.01 eV and no symmetry, at 0 K and without vibrations, dispersion or spin–orbit coupling. The starts are the lowest form and the highest saddle of the lowest path for long-range travel that a search with elastic bands had found in r²SCAN, without strain and with an older build. r²SCAN relaxed the atoms to 0.005 eV/Å without strain, and to 0.01 at each strain of the series. The saddle, to twice those forces, came from a minimum-mode search that tested its curvature and order once but not its ends, and was mostly followed by relaxations across that mode and our own Newton steps along it. HSE06 and PBEsol each moved the atoms again, without strain. Each method has its own lattice and elastic constants, and its cutoff's middle is 450 eV in r²SCAN, 390 eV in HSE06 and 390 eV in PBEsol. Each relaxed cell was searched for lower electronic states. A strained one starts from the unstrained structure and magnetic order, so another form may come lower under strain. Dipoles come from the stress less the perfect supercell's, averaged over the defect's own symmetry. Charged formation energies have Kumagai and Oba's correction, with r²SCAN's static permittivity and its slope in the strain. Their dipoles take the band edge's own slope, in place of the program's estimated offset. A barrier is a plain difference of energies.", "known_error": "This kind missed its check against measurements. The main methods missed five measured migration volumes, all small, by 93% of their mean size on average. Only one was in a host with a gap, germanium, where r²SCAN has the right sign but over twice the size. No saddle's anisotropy was checked. A migration volume can depend on the supercell's size, mostly in oxides and Ge. In r²SCAN a larger supercell changed 13 of 77 migration volumes by over 10% and 0.5 Å³, with a median of 19% among those. Ten of them were among the 32 in oxides, and two among the five in Ge.", "definitions": "Strain and stress are positive in tension. The conventional cell's a lies along x and its b in the plane of x and y, and tensors are listed as xx, yy, zz, yz, xz and xy. The elastic dipole is minus the formation energy's slope in the strain, with the atoms' chemical potentials fixed. The relaxation volume is that energy's slope in the pressure, where 1 Å³ is 6.24 meV/GPa. It's the crystal's change of volume at a fixed number of sites. An atom's listed neighbours are only its nearest, and may leave out bonds that are over about a tenth longer. A charged defect's values depend on where its electrons go, and have the Fermi level tied to the valence band's top unless they name the conduction band. Where a strain splits either edge, dipoles and slopes take its mean. The barrier is the saddle's energy over the lowest form's, which needn't lie beside it, and leaves out the defect's formation. The migration dipole is the saddle's less the mean over the lowest form's orientations, and a positive migration volume means that pressure raises the barrier. Under biaxial strain the crystal is a film on the named plane with a free face, and under uniaxial stress a bar along the named direction with free sides, both by linear elasticity. Slopes are for the printed orientation under each equivalent plane or direction. The series takes at each sign the one that lowers the energy most, as if the defect could turn, and does so for the form and the saddle separately, so it gives the easiest copy of this hop, which needn't be enough for long-range travel. The barrier's slopes hold only while a strain splits the lowest form's orientations by less than kT.", "notes": ["This charge needn't be the stable one at a given Fermi level.", "In r²SCAN the search for lower electronic states lowered the saddle by 0.04 eV, and the values are for that lower state.", "The series has no value for the saddle at any strain, since its run didn't finish."], "host_crystal": {"space_group": "Fd-3m", "a_b_c_Å": {"r²SCAN": [5.444, 5.444, 5.444], "HSE06": [5.439, 5.439, 5.439], "PBEsol": [5.432, 5.432, 5.432]}, "volume_per_atom_Å3": {"r²SCAN": 20.17, "HSE06": 20.11, "PBEsol": 20.04}, "bulk_modulus_GPa": {"r²SCAN": 97, "HSE06": 98, "PBEsol": 94}, "elastic_constants_in_r²SCAN_GPa": {"C11": 168, "C12": 61, "C44": 81}, "band_gap_eV": {"r²SCAN": 0.77, "HSE06": 1.14, "PBEsol": 0.47}, "gap_under_pressure_meV_per_GPa": {"r²SCAN": -17.7, "HSE06": -17.8, "PBEsol": -18.8}}, "lowest_form": {"charge": -1, "net_spin_μB": 0, "structure_in_r²SCAN": {"point_group_within_0.04_Å": "m", "in_words": "One B has 4 Si at 1.94 to 2.07 Å, and lies 0.68 Å from a site of Si, which in the perfect crystal has 4 neighbours at a mean 2.36 Å. One Si lies between the sites, with 1 B at 1.94 Å and 1 Si at 2.31 Å. The host's other largest moves are Si by 0.48 Å.", "nearest_atoms_Å": ["Si 0.06 0.68 0.68", "B -0.06 -0.68 -0.68", "Si -1.61 -1.58 -1.58", "Si 0.93 0.83 -1.71", "Si 0.93 -1.70 0.83", "Si -2.03 1.38 1.38"]}, "Bader_charges_and_volumes_in_r²SCAN": "B -2.19 e and 19.5 Å³; Si +0.62 e and 15.4 Å³", "elastic_dipole_eV": {"r²SCAN": [-1.6, 1.4, 1.4, 8.6, -6.3, -6.3], "HSE06": [-1.4, 1.7, 1.7, 8.6, -6.6, -6.6], "PBEsol": [-2.6, 0.3, 0.3, 7.7, -5.7, -5.7]}, "relaxation_volume_Å3": {"r²SCAN": 0.7, "HSE06": 1.1, "PBEsol": -1.1}, "relaxation_volume_with_the_Fermi_level_at_the_conduction_band_Å3": {"r²SCAN": 3.5, "HSE06": 3.9, "PBEsol": 1.9}}, "saddle": {"charge": -1, "net_spin_μB": 0, "structure_in_r²SCAN": {"point_group_within_0.04_Å": "1", "in_words": "One B lies between the sites, with 3 Si at 1.91 to 1.99 Å. The host's other largest moves are Si by 0.48 Å. The largest moments, in μB, are -0.13 on B and 0.10 on Si.", "nearest_atoms_Å": ["B 0.00 0.00 0.00", "Si -1.85 -0.46 0.07", "Si 0.17 0.85 1.73", "Si 0.15 -1.67 -1.07"]}, "elastic_dipole_eV": {"r²SCAN": [10.8, -4.9, 5.4, -2.3, 0.8, -0.9], "HSE06": [11.5, -4.8, 5.4, -2.3, 0.8, -0.4], "PBEsol": [10.8, -5.8, 5.7, -2.1, 0.2, 0.5]}, "relaxation_volume_Å3": {"r²SCAN": 6.2, "HSE06": 6.6, "PBEsol": 6.1}, "relaxation_volume_with_the_Fermi_level_at_the_conduction_band_Å3": {"r²SCAN": 9.1, "HSE06": 9.5, "PBEsol": 9.1}}, "hop": {"largest_moves_between_its_ends": "B by (-1.6, -0.3, 0.3) Å and Si by (-1.0, -1.0, -0.4) Å", "barrier_eV": {"r²SCAN": 0.52, "HSE06": 0.66, "PBEsol": 0.69}, "migration_dipole_eV": {"r²SCAN": [10.3, -5.3, 5.0, -2.3, 0.8, -0.9], "HSE06": [10.9, -5.5, 4.8, -2.3, 0.8, -0.4], "PBEsol": [11.5, -5.2, 6.4, -2.1, 0.2, 0.5]}, "migration_volume_Å3": {"r²SCAN": 5.5, "HSE06": 5.5, "PBEsol": 7.2}, "slopes_of_the_barrier": {"meV_per_%_of_biaxial_strain": {"(0 0 1)": {"r²SCAN": -14, "HSE06": -19, "PBEsol": -12}, "(0 1 0)": {"r²SCAN": -192, "HSE06": -197, "PBEsol": -219}, "(1 0 0)": {"r²SCAN": 79, "HSE06": 87, "PBEsol": 79}}, "meV_per_%_of_strain_under_uniaxial_stress": {"[1 1 0]": {"r²SCAN": 3, "HSE06": -4, "PBEsol": -11}, "[1 -1 0]": {"r²SCAN": -16, "HSE06": -13, "PBEsol": 0}, "[1 0 -1]": {"r²SCAN": -81, "HSE06": -84, "PBEsol": -99}, "[0 1 1]": {"r²SCAN": 61, "HSE06": 66, "PBEsol": 60}, "[1 0 1]": {"r²SCAN": -99, "HSE06": -100, "PBEsol": -105}, "[0 1 -1]": {"r²SCAN": 13, "HSE06": 16, "PBEsol": 14}}}, "classical_rates_with_an_assumed_prefactor_of_1e13_per_s": {"at_400_°C": {"log10_of_hops_per_s": {"r²SCAN": 9.1, "HSE06": 8.0, "PBEsol": 7.9}, "factor_at_1_GPa_of_pressure": {"r²SCAN": 0.55, "HSE06": 0.55, "PBEsol": 0.46}, "range_of_the_methods_in_decades": 1.2}, "at_1000_°C": {"log10_of_hops_per_s": {"r²SCAN": 10.9, "HSE06": 10.4, "PBEsol": 10.3}, "factor_at_1_GPa_of_pressure": {"r²SCAN": 0.73, "HSE06": 0.73, "PBEsol": 0.66}, "range_of_the_methods_in_decades": 0.7}}}, "agreement_of_the_methods": "Each of the defect's volumes and slopes has 3 methods. Of the 14 that aren't close to zero, they differ on the sign of 2 (the volume of the lowest form and the uniaxial slope for the barrier on [1 1 0]), and their range is a median 19% of the largest size.", "series_in_r²SCAN": {"hydrostatic_pressure": {"volume_change_%": [-1.5, 0.0, 1.5], "pressure_GPa": [1.5, 0.0, -1.4], "lowest_form": {"mean_distance_from_B_to_its_4_nearest_Si_Å": [2.013, 2.022, 2.03]}, "saddle": {"mean_distance_from_B_to_its_3_nearest_Si_Å": [null, 1.944, null]}, "barrier_eV": [null, 0.519, null]}, "biaxial_strain_on_(0 0 1)_unless_another_is_named": {"strain_%": [-2.0, -1.0, 0.0, 1.0, 2.0], "stress_GPa": [-3.91, -1.9, 0.0, 1.78, 3.46], "volume_change_per_unit_strain": 1.27, "lowest_form": {"plane": ["(0 0 1)", "(0 0 1)", null, "(1 0 0)", "(1 0 0)"], "mean_distance_from_B_to_its_4_nearest_Si_Å": [2.014, 2.016, 2.022, 2.028, 2.036]}, "saddle": {"mean_distance_from_B_to_its_3_nearest_Si_Å": [null, null, 1.944, null, null]}, "barrier_eV": [null, null, 0.519, null, null]}, "uniaxial_stress_along_[1 1 0]_unless_another_is_named": {"strain_%": [-1.0, 0.0, 1.0], "stress_GPa": [-1.76, 0.0, 1.69], "volume_change_per_unit_strain": 0.59, "lowest_form": {"direction": ["[1 1 0]", null, "[0 1 1]"], "mean_distance_from_B_to_its_4_nearest_Si_Å": [2.016, 2.022, 2.023]}, "saddle": {"mean_distance_from_B_to_its_3_nearest_Si_Å": [null, 1.944, null]}, "barrier_eV": [null, 0.519, null]}}, "run_times": ["r²SCAN relaxation and search for lower states of the perfect supercell, in the DFT code (256 atoms): 158 s on 16 vCPUs (AMD EPYC).", "r²SCAN relaxation and search for lower states, in the DFT code (257 atoms): 294 s on 16 vCPUs (AMD EPYC).", "r²SCAN relaxations and searches for lower states under strain of the perfect supercell, in the DFT code, 7 runs (256 atoms): 170 to 340 s each on 16 vCPUs (AMD EPYC).", "r²SCAN relaxations and searches for lower states under strain, in the DFT code (257 atoms): 1,523 s on 16 vCPUs (AMD EPYC).", "r²SCAN saddle search and search for lower states, in the DFT code (257 atoms): 3,671 s on 16 vCPUs (AMD EPYC).", "HSE06 relaxation and search for lower states of the perfect supercell, in the DFT code (256 atoms): 30 s on one H200.", "HSE06 relaxation and search for lower states, in the DFT code (257 atoms): 45 s on one H200.", "HSE06 saddle search and search for lower states, in the DFT code (257 atoms): 671 s on one H200.", "PBEsol relaxation and search for lower states of the perfect supercell, in the DFT code (256 atoms): 60 s on 16 vCPUs (AMD EPYC).", "PBEsol relaxation and search for lower states, in the DFT code (257 atoms): 147 s on 16 vCPUs (AMD EPYC).", "PBEsol saddle search and search for lower states, in the DFT code (257 atoms): 2,339 s on 16 vCPUs (AMD EPYC)."]}